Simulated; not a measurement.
{"material": "amorphous SiO₂/largely crystalline HfO₂ with an oxide layer of Yb", "family": "dipole layers between amorphous silica and largely crystalline hafnia", "design": {"dopant": "Yb", "codopant": null, "share": 50}, "added_cations_1e14_per_cm2": {"Yb": 7.26}, "method": "Learned potentials made this structure. NEP89 quenched the two films, and PET-MAD relaxed them, and then, with every mass set to 25 u, melted the middle of the stack at 5000 K, held it at 3200 K for 4.5 ps, cooled it to 1400 K in 9 ps and then to 100 K, and relaxed it. r²SCAN in VASP at 420 eV (PAW, Γ point, dipole correction) then relaxed it for up to 12 steps, towards 0.12 eV/Å. Atoms tagged 0 stayed where the potentials put them, and those tagged 2 moved as one body. A threshold shift is the vacuum step of a blank, which is the same stack with a layer of HfO₂, less this stack's. The learned potential is poor for open 4f shells, so it melted Lu in place of Yb, and only the DFT relaxation tells the two apart. There Yb is trivalent, with its 4f electrons held in the core, so their levels are left out of the gap. Our DFT code has no PAW file of Eu, Gd or Yb with 4f in the core, so VASP calculated these cells. The undoped ones are our DFT code's.", "check_against_measurements": "This method missed its check: for six elements, differences between mean shifts were 0.32 V off, where 0.25 was allowed and predicting no change gives 0.44. That supports a large change's direction, and not its size. The other quantities are unchecked. No measured shift was compared for Yb.", "limits": "There is no silicon channel, gate metal or fixed charge, and the layer was put at the interface by hand. The potentials have no explicit long-range electrostatics. PET-MAD's energies favour large dipoles more than r²SCAN's do, so it probably exaggerates differences between layers. The slab's free faces can set its gap. The melt's height is fixed by an assumed volume for each oxide, which the added thickness mostly repeats.", "note": "This is one small glass. Its step scatters from glass to glass by 0.6 to 1.2 V, depending on the layer, so only the mean of many is a prediction. A state's shares are of its weight inside VASP's PAW spheres, and another division would give other shares.", "zero_of_the_shifts": "The blank only adds HfO₂ to HfO₂, which should shift nothing, yet its vacuum step lies 0.26 ± 0.05 V from that of the stack with no layer, for an unknown cause. So the zero of these shifts is unsure by about that much, and those from the blank were mostly more negative than the measured ones.", "threshold_shift_of_all_cells_V": {"mean": -0.272, "standard_error": 0.088, "cells": 127, "mean_from_the_stack_with_no_layer": -0.004}, "r2SCAN": {"vacuum_step_hafnia_less_silica_eV": -2.071, "slab_gap_eV": 3.843, "highest_filled_state_shares": {"Si": 0.0, "O": 0.88, "Hf": 0.08, "Yb": 0.04}, "lowest_empty_state_shares": {"Si": 0.0, "O": 0.23, "Hf": 0.73, "Yb": 0.04}, "threshold_shift_V": 0.679, "largest_force_left_eV_per_angstrom": 0.09, "dopants": {"Yb": {"effective_coordination_number": 4.88, "oxygen_bond_angstrom": 2.168, "share_of_its_oxygens_on_Si": 0.39, "share_of_its_oxygens_on_Hf": 0.65}}, "Si_O_Si_bridges": 43, "oxygens_on_one_Si": 10, "O_O_bonds": 0}, "structure_from_the_learned_potentials": {"cell_angstrom": [10.5, 10.5, 29.0], "elements": "Si O O O O O O O O O Si Si O Si O O O O O Si O O Si Si Si O O Si O O O O O Si Si Si Si O O O Si O Si O O Si O Si O O O O O O O Si Si O O Si O Si Si O O Si O O O O O Si Hf Hf O Hf Hf O O O Hf O Hf O O O O O O O O O O O Hf Hf O O O O O O O O O O O Hf O O O Hf O Hf Hf O Hf O O Hf O Hf Hf O O Hf O O Hf O O Hf Hf O Hf O O O Hf O Hf O O Hf Yb O Yb O O Yb Yb Yb Yb O O O O O Yb O Yb O O O", "tags": "01001000000011111010000110011010001111010101011010101011001001100001111011121212221222222221112211222112122112121211121212221112211121211112122111111111111111111111", "positions_angstrom": [[1.001, 0.464, 6.241], [0.686, 9.191, 10.042], [0.733, 9.462, 5.615], [10.414, 1.648, 5.9], [2.484, 8.926, 11.893], [9.079, 9.995, 8.579], [3.467, 5.588, 7.454], [7.79, 6.24, 5.253], [2.524, 7.428, 5.628], [0.857, 7.606, 7.566], [3.625, 1.691, 6.705], [9.263, 5.832, 5.836], [2.884, 6.091, 15.561], [3.922, 9.558, 11.59], [3.233, 3.16, 12.208], [7.139, 4.14, 12.268], [7.182, 6.669, 11.673], [1.061, 4.887, 7.803], [9.534, 2.095, 12.462], [0.24, 6.236, 8.196], [2.949, 3.075, 7.192], [9.174, 3.035, 7.933], [0.988, 7.881, 5.964], [7.917, 5.252, 11.299], [2.268, 3.959, 11.124], [4.939, 6.402, 5.305], [7.831, 2.153, 5.875], [0.256, 1.819, 11.437], [0.086, 6.281, 9.786], [4.55, 7.909, 7.385], [5.097, 1.775, 10.303], [6.599, 3.22, 7.933], [0.977, 0.293, 7.847], [2.572, 4.368, 8.066], [1.497, 5.337, 15.767], [0.064, 10.363, 9.113], [0.332, 6.079, 11.366], [7.36, 9.029, 10.446], [10.41, 6.859, 5.244], [5.197, 8.557, 12.023], [3.802, 6.824, 6.42], [7.94, 2.352, 10.113], [9.294, 2.764, 6.309], [7.884, 4.854, 9.736], [5.089, 1.95, 6.037], [6.328, 7.894, 10.994], [2.908, 4.125, 9.641], [7.906, 3.385, 8.91], [1.636, 1.189, 12.056], [3.947, 0.714, 7.938], [4.022, 0.401, 12.627], [9.305, 6.053, 7.46], [10.373, 1.119, 10.071], [6.349, 5.993, 7.415], [0.81, 3.284, 10.976], [2.889, 1.678, 12.944], [7.565, 9.588, 8.909], [6.233, 4.165, 5.478], [0.324, 7.495, 12.078], [6.339, 5.727, 5.809], [6.504, 0.295, 8.683], [4.956, 0.62, 9.216], [0.84, 8.979, 11.664], [2.498, 0.951, 5.793], [7.126, 8.416, 7.89], [6.422, 2.822, 6.346], [9.533, 4.225, 5.584], [9.468, 5.265, 11.925], [5.604, 7.217, 9.71], [1.791, 5.425, 11.662], [4.251, 9.874, 10.054], [5.906, 7.376, 8.12], [1.957, 1.38, 19.937], [9.382, 0.318, 18.772], [10.062, 1.94, 15.049], [8.884, 7.125, 23.328], [1.796, 8.327, 19.515], [1.881, 8.379, 21.743], [8.992, 4.646, 18.004], [1.884, 0.404, 21.938], [3.633, 9.791, 22.227], [5.383, 8.379, 21.745], [7.241, 5.017, 16.916], [0.136, 5.975, 23.751], [3.633, 3.168, 23.698], [8.884, 5.652, 21.942], [0.134, 8.415, 23.7], [5.382, 3.128, 21.742], [7.129, 3.167, 23.698], [7.133, 8.417, 23.703], [3.635, 0.728, 23.752], [10.423, 7.372, 18.999], [4.314, 4.874, 19.91], [7.735, 9.796, 19.99], [3.634, 4.54, 22.227], [0.134, 9.79, 22.23], [0.818, 4.643, 14.502], [5.627, 5.357, 15.37], [0.134, 3.166, 23.696], [7.132, 0.728, 23.756], [1.884, 3.13, 21.742], [2.415, 1.161, 17.991], [10.479, 1.888, 19.589], [3.634, 5.977, 23.754], [1.471, 4.146, 17.001], [8.883, 8.379, 21.745], [5.385, 0.403, 21.938], [8.551, 8.034, 19.716], [3.489, 2.449, 20.042], [5.382, 5.654, 21.939], [0.062, 4.527, 20.101], [7.133, 9.79, 22.232], [4.521, 8.257, 18.438], [1.885, 7.124, 23.325], [5.27, 3.111, 19.535], [2.6, 1.749, 14.509], [5.165, 6.683, 19.603], [8.882, 0.403, 21.942], [5.335, 1.057, 18.785], [5.384, 1.875, 23.326], [5.739, 6.069, 17.84], [8.883, 1.875, 23.327], [5.383, 7.125, 23.328], [7.132, 5.978, 23.752], [2.301, 6.447, 19.136], [3.936, 10.253, 18.042], [5.98, 3.443, 17.6], [0.134, 0.727, 23.752], [1.885, 1.876, 23.325], [8.135, 1.829, 18.431], [0.211, 9.728, 20.058], [0.683, 5.492, 18.46], [7.132, 4.54, 22.227], [7.409, 0.168, 15.608], [0.134, 4.54, 22.226], [5.822, 8.414, 15.195], [7.095, 4.002, 20.131], [10.488, 0.256, 17.163], [8.919, 3.364, 19.563], [1.886, 5.654, 21.935], [7.685, 8.615, 15.978], [3.63, 8.418, 23.697], [8.883, 3.129, 21.743], [6.18, 4.056, 14.073], [1.31, 1.951, 16.221], [7.214, 0.27, 12.879], [5.627, 10.468, 14.288], [3.09, 9.994, 20.043], [10.435, 9.952, 12.518], [4.592, 7.0, 16.277], [0.152, 8.568, 16.735], [6.7, 1.887, 11.633], [9.628, 3.638, 13.966], [4.748, 0.254, 16.31], [0.52, 6.42, 16.558], [7.088, 6.837, 19.963], [9.384, 8.885, 15.034], [8.676, 8.942, 17.791], [6.45, 1.475, 17.041], [7.991, 6.699, 16.289], [9.116, 0.289, 13.912], [2.08, 8.967, 17.664], [7.804, 3.881, 15.168], [5.628, 2.241, 13.991]]}, "structure_after_r2SCAN": {"cell_angstrom": [10.5, 10.5, 29.0], "elements": "Si O O O O O O O O O Si Si O Si O O O O O Si O O Si Si Si O O Si O O O O O Si Si Si Si O O O Si O Si O O Si O Si O O O O O O O Si Si O O Si O Si Si O O Si O O O O O Si Hf Hf O Hf Hf O O O Hf O Hf O O O O O O O O O O O Hf Hf O O O O O O O O O O O Hf O O O Hf O Hf Hf O Hf O O Hf O Hf Hf O O Hf O O Hf O O Hf Hf O Hf O O O Hf O Hf O O Hf Yb O Yb O O Yb Yb Yb Yb O O O O O Yb O Yb O O O", "tags": "01001000000011111010000110011010001111010101011010101011001001100001111011121212221222222221112211222112122112121211121212221112211121211112122111111111111111111111", "positions_angstrom": [[1.001, 0.464, 6.241], [0.72, 9.217, 10.029], [0.733, 9.462, 5.615], [10.414, 1.648, 5.9], [2.536, 8.958, 11.897], [9.079, 9.995, 8.579], [3.467, 5.588, 7.454], [7.79, 6.24, 5.253], [2.524, 7.428, 5.628], [0.857, 7.606, 7.566], [3.625, 1.691, 6.705], [9.263, 5.832, 5.836], [3.102, 6.103, 15.345], [3.974, 9.574, 11.569], [3.307, 3.218, 12.176], [7.198, 4.171, 12.252], [7.222, 6.682, 11.672], [1.061, 4.887, 7.803], [9.632, 2.143, 12.425], [0.24, 6.236, 8.196], [2.949, 3.075, 7.192], [9.174, 3.035, 7.933], [0.988, 7.881, 5.964], [7.968, 5.277, 11.276], [2.32, 4.014, 11.107], [4.939, 6.402, 5.305], [7.831, 2.153, 5.875], [0.332, 1.847, 11.382], [0.098, 6.325, 9.783], [4.55, 7.909, 7.385], [5.087, 1.805, 10.271], [6.599, 3.22, 7.933], [0.977, 0.293, 7.847], [2.572, 4.368, 8.066], [1.685, 5.414, 15.574], [0.063, 10.375, 9.106], [0.381, 6.133, 11.355], [7.386, 9.021, 10.439], [10.41, 6.859, 5.244], [5.237, 8.572, 12.023], [3.802, 6.824, 6.42], [7.935, 2.364, 10.118], [9.294, 2.764, 6.309], [7.913, 4.865, 9.72], [5.089, 1.95, 6.037], [6.357, 7.894, 10.988], [2.956, 4.149, 9.627], [7.906, 3.385, 8.91], [1.76, 1.221, 11.908], [3.947, 0.714, 7.938], [4.118, 0.443, 12.571], [9.305, 6.053, 7.46], [10.401, 1.164, 10.026], [6.349, 5.993, 7.415], [0.86, 3.339, 10.972], [2.97, 1.713, 12.849], [7.565, 9.588, 8.909], [6.233, 4.165, 5.478], [0.37, 7.546, 12.079], [6.339, 5.727, 5.809], [6.504, 0.295, 8.683], [4.965, 0.633, 9.2], [0.896, 9.023, 11.646], [2.498, 0.951, 5.793], [7.126, 8.416, 7.89], [6.422, 2.822, 6.346], [9.533, 4.225, 5.584], [9.515, 5.311, 11.907], [5.62, 7.209, 9.716], [1.85, 5.488, 11.626], [4.296, 9.868, 10.034], [5.906, 7.376, 8.12], [2.168, 1.528, 19.731], [9.566, 0.48, 18.587], [10.148, 2.075, 14.989], [9.123, 7.304, 23.101], [2.019, 8.486, 19.296], [2.119, 8.558, 21.517], [9.211, 4.797, 17.819], [2.122, 0.584, 21.711], [3.872, 9.97, 22.0], [5.622, 8.558, 21.519], [7.42, 5.178, 16.798], [0.375, 6.154, 23.524], [3.872, 3.347, 23.472], [9.122, 5.832, 21.715], [0.372, 8.594, 23.473], [5.62, 3.308, 21.515], [7.368, 3.346, 23.471], [7.371, 8.597, 23.476], [3.873, 0.907, 23.525], [10.639, 7.553, 18.751], [4.498, 5.013, 19.767], [7.951, 9.954, 19.815], [3.872, 4.719, 22.0], [0.372, 9.969, 22.003], [0.952, 4.707, 14.344], [5.832, 5.55, 15.276], [0.372, 3.346, 23.47], [7.371, 0.907, 23.53], [2.122, 3.309, 21.515], [2.635, 1.294, 17.814], [10.688, 2.048, 19.368], [3.873, 6.156, 23.528], [1.646, 4.27, 16.847], [9.121, 8.558, 21.519], [5.624, 0.583, 21.711], [8.778, 8.195, 19.517], [3.748, 2.511, 19.906], [5.621, 5.833, 21.712], [0.284, 4.691, 19.894], [7.371, 9.969, 22.005], [4.733, 8.408, 18.338], [2.123, 7.304, 23.099], [5.469, 3.267, 19.35], [2.662, 1.761, 14.407], [5.386, 6.838, 19.475], [9.121, 0.582, 21.716], [5.568, 1.224, 18.564], [5.622, 2.054, 23.099], [5.913, 6.212, 17.725], [9.122, 2.055, 23.1], [5.621, 7.304, 23.101], [7.37, 6.158, 23.525], [2.494, 6.603, 18.928], [4.166, 10.41, 17.886], [6.134, 3.618, 17.43], [0.372, 0.907, 23.526], [2.123, 2.056, 23.098], [8.338, 1.993, 18.219], [0.443, 9.899, 19.851], [0.875, 5.655, 18.256], [7.37, 4.72, 22.0], [7.559, 0.252, 15.47], [0.373, 4.72, 22.0], [5.977, 8.497, 15.134], [7.317, 4.168, 19.914], [10.701, 0.355, 17.009], [9.138, 3.516, 19.348], [2.125, 5.834, 21.709], [7.85, 8.726, 15.877], [3.868, 8.598, 23.47], [9.121, 3.308, 21.517], [6.264, 4.148, 14.047], [1.418, 2.06, 16.106], [7.3, 0.339, 12.799], [5.738, 10.477, 14.188], [3.299, 10.15, 19.84], [10.532, 10.052, 12.476], [4.71, 7.112, 16.186], [0.345, 8.68, 16.558], [6.678, 1.948, 11.621], [9.725, 3.734, 13.861], [4.926, 0.379, 16.151], [0.759, 6.556, 16.344], [7.322, 7.012, 19.781], [9.518, 8.988, 14.91], [8.862, 9.117, 17.636], [6.619, 1.671, 16.79], [8.221, 6.847, 16.243], [9.197, 0.41, 13.846], [2.325, 9.076, 17.443], [7.913, 3.989, 15.091], [5.757, 2.312, 14.026]]}, "run_times": ["melt and quench of 2 cells with the learned potential PET-MAD, 64 runs (164 atoms): 2,050 to 5,884 s each on 4 vCPUs (AMD EPYC, Intel Xeon).", "r²SCAN relaxation in VASP, 128 runs (164 atoms): 921 to 14,231 s each on 16 vCPUs (AMD EPYC, Intel Xeon).", "HSE06 single point in VASP, 4 runs (164 atoms): 1,206 to 1,840 s each on 16 vCPUs (AMD EPYC)."]}